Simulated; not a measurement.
{"formula": "CsCl", "space_group": "Pm-3m", "property": "the electronic permittivity and Born charges in a chosen functional, on the same structure", "method": {"name": "the electrons' response, starting from the crystal as relaxed in r²SCAN+rVV10", "program": "our DFT code", "settings": {"functional": "hse06"}, "run_in": "HSE06", "as_run": ["Our DFT code calculated the response to a field by perturbation theory in HSE06, on the structure from r²SCAN+rVV10."], "by_quantity": ["birefringence: HSE06, on the structure from r²SCAN+rVV10, of the electrons alone, at long wavelengths; in size", "electronic permittivity: HSE06, on the structure from r²SCAN+rVV10", "refractive index: HSE06, on the structure from r²SCAN+rVV10, of the electrons alone, at long wavelengths"], "in_general": "Perturbation theory in the chosen functional, with no U, gives the electrons' response to a uniform field, with local fields and exchange and correlation. The structure and magnetic order stay the ground state's, so a difference between functionals is the electrons' alone. Against about 20 crystals' measurements, the mean permittivity in PBEsol was typically 10% high, in r²SCAN 4% high and in HSE06 2% off, more at narrow gaps. Our DFT code, or in a repeat VASP, gives the permittivity and the Born charges, and our own scripts impose the crystal's symmetry and the charges' sum rule, and take square roots for the indices."}, "notes": ["Our DFT code calculated the response to a field by perturbation theory in HSE06, on the structure from r²SCAN+rVV10."], "structure": {"cell": {"a": 4.085}, "sites": [["Cs", "1a", 0, 0, 0], ["Cl", "1b", 0.5, 0.5, 0.5]], "relaxed_in": "r²SCAN+rVV10", "starting_structure": "a measured one from the Crystallography Open Database"}, "values": {"electronic_permittivity_in_HSE06": 2.74, "refractive_index_in_HSE06": 1.656, "birefringence_in_HSE06": 0}, "notes_on_the_results": {"notes": ["Electronic permittivity ε∞, with the ions held: 2.74. Well below the gap and above the vibrations, the mean gives a refractive index of 1.656.", "Born charges in e, as means over directions: Cs +1.32, Cl −1.32."]}, "run_times": {"this_calculation": ["Our DFT code, HSE06 single point (2 atoms, 32 k-points): 6 s on 16 vCPUs (Intel Xeon).", "Our DFT code, HSE06 DFPT permittivity and Born charges with their ground state (2 atoms, 32 k-points, 32-point k-mesh for the field's response in a reduced basis, 3×3×3 k-mesh for the exact exchange in that response): 29 s on 16 vCPUs (Intel Xeon).", "Together these used 9.3 vCPU-minutes."]}}